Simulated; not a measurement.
{"formula": "Ti5Ga4", "space_group": "P6_3/mcm", "property": "magnetic ordering temperature, exchange couplings and magnons", "method": {"name": "r²SCAN linear response, with a classical Monte Carlo", "program": "The DFT code and UppASD 6.0.2"}, "notes": ["The spins are turned slightly, with all the electrons free to relax, and the energy is mapped on E = −Σ J e·e over pairs of unit vectors, so a positive J favours parallel spins.", "The model leaves out anisotropy, which can hold a collinear order against a small gain.", "The Curie–Weiss temperature is much rougher than an ordering temperature, and can have the wrong sign where couplings compete.", "A coupling's neighbours are the number of such pairs that an atom of its first site has, on average.", "An element's sites are numbered as they come in the structure.", "The remaining notes are on the crystal's structure and ground state.", "r²SCAN can give a metal moments that are too large, or that the real one lacks, and can choose the wrong order."], "caution": "Some of these results are doubtful; see the notes after them.", "values": {"curie_temperature_K": null, "mean_field_temperature_K": null, "curie_weiss_temperature_K": 221, "model_keeps_the_order": false, "magnon_bandwidth_meV": null, "mean_spins_with_what_they_induce_μB": {"Ti1": 1.24}, "chief_couplings": [{"pair": "Ti1–Ti1", "distance_Å": 2.71, "neighbours": 2, "J_meV": 25.8}, {"pair": "Ti1–Ti1", "distance_Å": 4.52, "neighbours": 3, "J_meV": -6.3}, {"pair": "Ti1–Ti1", "distance_Å": 5.27, "neighbours": 6, "J_meV": 1.7}, {"pair": "Ti1–Ti1", "distance_Å": 7.83, "neighbours": 6, "J_meV": 1.3}, {"pair": "Ti1–Ti1", "distance_Å": 8.13, "neighbours": 2, "J_meV": -4.8}, {"pair": "Ti1–Ti1", "distance_Å": 9.04, "neighbours": 3, "J_meV": 1.9}]}, "structure": {"cell": {"a": 7.831, "c": 5.423}, "sites": [["Ti", "4d", "1/3", "2/3", 0], ["Ti", "6g", 0.2807, 0, 0.25], ["Ga", "2b", 0, 0, 0], ["Ga", "6g", 0.6196, 0, 0.25]], "relaxed_in": "r²SCAN", "starting_structure": "a measured one from the Crystallography Open Database"}, "ground_state": {"method": "r²SCAN", "program": "dft", "energy_above_hull_meV_per_atom": 18, "magnetic_order": "ferromagnetic", "kind_of_order_is_decided_in_this_method": false}, "notes_on_the_results": {"notes": ["In this calculation it is a metal. The moment on Ti2 (0.23 μB) counts as induced, and not as a spin. Induced moments are by Hirshfeld's partitioning.", "All of one atom's couplings add up to: Ti1 +57.0 meV. The model fades them out between 12 and 24 Å, and each sum is of the faded ones, though the chief couplings are given whole.", "Cooled in UppASD, the model ends in a spiral with a period of about 6.3 Å, 3.6 meV per spin below this order. That gain is 11.2% of the cooled state's energy. In that state the Ti1–Ti1 pairs at 2.71 Å that are parallel in this order have a mean cosine of +0.59, and the Ti1–Ti1 pairs at 4.52 Å that are parallel in this order have a mean cosine of −1.00.", "In a classical Monte Carlo (UppASD) the cooled state orders at 126 K, against 243 K in mean field. Since that state isn't the collinear order that was calculated, neither of its temperatures is given as a value. Couplings from small turns may not hold so far from the calculated order, so they suggest only that turning some spins would lower it.", "The response is on a k-mesh of 441 points, with a smearing of 0.1 eV.", "A metal's distant couplings converge slowly. In our test on 142 metals of up to 16 atoms, by the force theorem, a k-mesh 1.5 times as fine, with the couplings faded out by 36 Å, changed the mean-field temperature by a median 1%. It changed those stiffnesses and magnon speeds that we would give as values by a median 3%, and one in ten by over 14%, and it reversed the order's stability against small turns in 9 of the metals.", "The remaining notes are on the crystal's structure and ground state.", "The magnetic order is undecided, since the lowest states are too close to rank with confidence."]}, "run_times": {"this_property": ["r²SCAN single point (18 atoms, 80 k-points, spin-polarised, light settings): 14 s on 4 vCPUs (AMD EPYC).", "r²SCAN single point with exchange couplings (18 atoms, 441 k-points, spin-polarised): 11 min on 16 vCPUs (Intel Xeon).", "UppASD, classical Heisenberg Monte Carlo temperature scan with the model's ground state (4 spins and 1,604 couplings per cell, supercells of some thousands of spins): 9.8 min on 2 vCPUs (AMD EPYC).", "Together these used 3.4 vCPU-hours."]}}